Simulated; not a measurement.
{"material": "amorphous Al₀.₆Mg₀.₄O₁.₃ on GaN", "family": "amorphous insulators on GaN and silicon carbide", "design": {"channel": "GaN", "host": "Al", "guest": "Mg", "share": 0.4, "nitrogen": 0}, "what": "one periodic stack of amorphous Al₀.₆Mg₀.₄O₁.₃ and GaN(0001), with two interfaces", "formula": "Al34Ga120Mg23H18N120O83", "method": "Quenched from the melt with the learned potential PET-MAD, and partly relaxed in r²SCAN with the channel's inner planes held. The barriers use this stack's line-up, HSE06 edges for the channel, and dielectric-dependent PBE0 edges for the vibrating glass. The channel is two mirrored halves, whose backs are capped with hydrogen and face each other across a gap.", "check_against_measurements": {"summary": "Barriers for holes were compared with 18 photoemission values from three groups, mostly of simple oxides on GaN. A change of insulator within one group's values was 0.63 eV off, against 1.03 eV for predicting no change, but among the metal oxides alone it was hardly better than predicting no change. Barriers for electrons failed the same check (1.6 eV off, no better than no change), and oxynitrides, the interface's own dipole and the other properties are unchecked.", "properties": {"barrier for holes": {"bar": "missed, with an error in a change of 0.63 eV, where 0.5 was allowed and predicting no change gives 1.03", "least_change_taken_as_resolved": "0.65 eV"}}, "failed": {"barrier for electrons": "an error in a change of 1.63 eV, against a bar of 0.50 and 1.60 for predicting no change"}}, "known_limit": "Against 12 measured cases on GaN and SiC, ten of this method's conduction edges were within about 0.8 eV, as often high as low. MgO's was about 3 eV too low, and that of an oxide of Al and Ti 1.5 eV too high. So a change in the barrier for electrons between insulators was no better than predicting none.", "caveats": ["By our own rule, a cell is partly crystallised if its cations' strongest Bragg peak is over half a perfect crystal's. Glassy ones have 0.15 to 0.4 of it, and some lie between.", "The hybrid's gaps of these glasses can miss those of real films by about 2 eV either way. Silica's is 9.9 eV against a measured 8.9 (Afanas'ev and Stesmans, 2000), and MgO's barriers on GaN are 2.3 eV for holes and 0.1 for electrons, against a measured 1.2 and 2.8 (Supardan and colleagues, 2019)."], "against_photoemission": "This very pair wasn't compared. In the check's Al₂O₃ on GaN, the insulator's conduction edge over the channel's valence edge is 0.13 eV above the median of 3 series of measurements (whose values span 0.8 eV), and the barrier for holes is within 0.1 eV of the median of 2 series of measurements (whose values span 0.8 eV). In the check's Al₀.₆₄Ti₀.₃₆O₁.₆₈ on GaN, the insulator's conduction edge over the channel's valence edge is 1.55 eV above one group's measured value, and the barrier for holes is 0.66 eV above one group's measured value. This design may miss by another amount.", "quench_ps": 13.8, "partly_crystallised": false, "strongest_bragg_peak_of_the_cations": 0.155, "barriers_ev": {"electrons": 1.842, "holes": 1.86}, "r2scan_gap_at_one_k_point_ev": 2.351, "largest_force_left_ev_angstrom": 0.109, "structure_from_learned_potential": {"lattice_angstrom": [[9.567, 5.524, 0.0], [-9.567, 5.524, 0.0], [0.0, 0.0, 45.979]], "sites_fractional": [["Ga", 0.9972, 0.4982, 0.6112], ["Ga", 0.1629, 0.8305, 0.6113], ["Ga", 0.0014, 0.0063, 0.6101], ["Ga", 0.1652, 0.3324, 0.6079], ["Ga", 0.3325, 0.669, 0.6082], ["Ga", 0.327, 0.1627, 0.6103], ["Ga", 0.4994, 0.499, 0.6089], ["Ga", 0.6653, 0.8347, 0.6081], ["Ga", 0.4937, 0.0022, 0.6082], ["Ga", 0.6704, 0.3416, 0.6107], ["Ga", 0.8332, 0.6708, 0.6096], ["Ga", 0.8232, 0.1657, 0.6125], ["N", 0.1643, 0.6648, 0.5963], ["N", 0.3251, 0.9974, 0.5955], ["N", 0.1655, 0.1673, 0.5949], ["N", 0.3341, 0.502, 0.5959], ["N", 0.4985, 0.8362, 0.5956], ["N", 0.4973, 0.331, 0.5974], ["N", 0.6645, 0.6664, 0.5951], ["N", 0.8316, 0.004, 0.5971], ["N", 0.6636, 0.1712, 0.5967], ["N", 0.836, 0.5055, 0.5959], ["N", 0.9997, 0.8375, 0.5971], ["N", 0.9933, 0.328, 0.5969], ["Ga", 0.1657, 0.6664, 0.5538], ["Ga", 0.3315, 0.9994, 0.5535], ["Ga", 0.1666, 0.1663, 0.5531], ["Ga", 0.3338, 0.5003, 0.5532], ["Ga", 0.4998, 0.8337, 0.5531], ["Ga", 0.4997, 0.3325, 0.554], ["Ga", 0.6668, 0.6664, 0.5531], ["Ga", 0.8338, 0.0015, 0.554], ["Ga", 0.6672, 0.1678, 0.5539], ["Ga", 0.8341, 0.5008, 0.5537], ["Ga", 0.0004, 0.834, 0.5541], ["Ga", 0.9983, 0.3323, 0.5542], ["N", 0.0, 0.5, 0.5398], ["N", 0.1667, 0.8333, 0.5398], ["N", 0.0, 0.0, 0.5398], ["N", 0.1667, 0.3333, 0.5398], ["N", 0.3333, 0.6667, 0.5398], ["N", 0.3333, 0.1667, 0.5398], ["N", 0.5, 0.5, 0.5398], ["N", 0.6667, 0.8333, 0.5398], ["N", 0.5, 0.0, 0.5398], ["N", 0.6667, 0.3333, 0.5398], ["N", 0.8333, 0.6667, 0.5398], ["N", 0.8333, 0.1667, 0.5398], ["Ga", 0.0, 0.5, 0.4973], ["Ga", 0.1667, 0.8333, 0.4973], ["Ga", 0.0, 0.0, 0.4973], ["Ga", 0.1667, 0.3333, 0.4973], ["Ga", 0.3333, 0.6667, 0.4973], ["Ga", 0.3333, 0.1667, 0.4973], ["Ga", 0.5, 0.5, 0.4973], ["Ga", 0.6667, 0.8333, 0.4973], ["Ga", 0.5, 0.0, 0.4973], ["Ga", 0.6667, 0.3333, 0.4973], ["Ga", 0.8333, 0.6667, 0.4973], ["Ga", 0.8333, 0.1667, 0.4973], ["N", 0.1667, 0.6667, 0.4833], ["N", 0.3333, 1.0, 0.4833], ["N", 0.1667, 0.1667, 0.4833], ["N", 0.3333, 0.5, 0.4833], ["N", 0.5, 0.8333, 0.4833], ["N", 0.5, 0.3333, 0.4833], ["N", 0.6667, 0.6667, 0.4833], ["N", 0.8333, 1.0, 0.4833], ["N", 0.6667, 0.1667, 0.4833], ["N", 0.8333, 0.5, 0.4833], ["N", 0.0, 0.8333, 0.4833], ["N", 1.0, 0.3333, 0.4833], ["Ga", 0.1667, 0.6667, 0.4408], ["Ga", 0.3333, 1.0, 0.4408], ["Ga", 0.1667, 0.1667, 0.4408], ["Ga", 0.3333, 0.5, 0.4408], ["Ga", 0.5, 0.8333, 0.4408], ["Ga", 0.5, 0.3333, 0.4408], ["Ga", 0.6667, 0.6667, 0.4408], ["Ga", 0.8333, 1.0, 0.4408], ["Ga", 0.6667, 0.1667, 0.4408], ["Ga", 0.8333, 0.5, 0.4408], ["Ga", 0.0, 0.8333, 0.4408], ["Ga", 1.0, 0.3333, 0.4408], ["N", 0.0, 0.5, 0.4268], ["N", 0.1667, 0.8333, 0.4268], ["N", 0.0, 0.0, 0.4268], ["N", 0.1667, 0.3333, 0.4268], ["N", 0.3333, 0.6667, 0.4268], ["N", 0.3333, 0.1667, 0.4268], ["N", 0.5, 0.5, 0.4268], ["N", 0.6667, 0.8333, 0.4268], ["N", 0.5, 0.0, 0.4268], ["N", 0.6667, 0.3333, 0.4268], ["N", 0.8333, 0.6667, 0.4268], ["N", 0.8333, 0.1667, 0.4268], ["Ga", 0.0, 0.5, 0.3843], ["Ga", 0.1667, 0.8333, 0.3843], ["Ga", 0.0, 0.0, 0.3843], ["Ga", 0.1667, 0.3333, 0.3843], ["Ga", 0.3333, 0.6667, 0.3843], ["Ga", 0.3333, 0.1667, 0.3843], ["Ga", 0.5, 0.5, 0.3843], ["Ga", 0.6667, 0.8333, 0.3843], ["Ga", 0.5, 0.0, 0.3843], ["Ga", 0.6667, 0.3333, 0.3843], ["Ga", 0.8333, 0.6667, 0.3843], ["Ga", 0.8333, 0.1667, 0.3843], ["N", 0.1667, 0.6667, 0.3704], ["N", 0.3333, 1.0, 0.3704], ["N", 0.1667, 0.1667, 0.3704], ["N", 0.3333, 0.5, 0.3704], ["N", 0.5, 0.8333, 0.3704], ["N", 0.5, 0.3333, 0.3704], ["N", 0.6667, 0.6667, 0.3704], ["N", 0.8333, 1.0, 0.3704], ["N", 0.6667, 0.1667, 0.3704], ["N", 0.8333, 0.5, 0.3704], ["N", 0.0, 0.8333, 0.3704], ["N", 1.0, 0.3333, 0.3704], ["H", 0.3333, 1.0, 0.3482], ["H", 0.1667, 0.1667, 0.3482], ["H", 0.3333, 0.5, 0.3482], ["H", 0.5, 0.8333, 0.3482], ["H", 0.6667, 0.6667, 0.3482], ["H", 0.6667, 0.1667, 0.3482], ["H", 0.8333, 0.5, 0.3482], ["H", 0.0, 0.8333, 0.3482], ["H", 1.0, 0.3333, 0.3482], ["Ga", 0.0079, 0.5033, 0.0007], ["Ga", 0.1735, 0.8352, 0.0018], ["Ga", 0.0078, 0.0044, 1.0], ["Ga", 0.1781, 0.3421, 0.0], ["Ga", 0.3404, 0.6705, 0.0011], ["Ga", 0.3347, 0.1623, 0.9977], ["Ga", 0.5086, 0.5075, 0.9991], ["Ga", 0.6711, 0.8409, 0.0005], ["Ga", 0.5033, 0.0007, 0.0014], ["Ga", 0.6724, 0.3374, 0.0061], ["Ga", 0.8407, 0.673, 0.9994], ["Ga", 0.8444, 0.1753, 0.9976], ["N", 0.1743, 0.6696, 0.0151], ["N", 0.3382, 0.0035, 0.0149], ["N", 0.1751, 0.1723, 0.0131], ["N", 0.3434, 0.5053, 0.0149], ["N", 0.5058, 0.8371, 0.0155], ["N", 0.5015, 0.3335, 0.0118], ["N", 0.6749, 0.6737, 0.0135], ["N", 0.8407, 0.0071, 0.0132], ["N", 0.6741, 0.1703, 0.013], ["N", 0.8371, 0.5044, 0.0146], ["N", 0.0063, 0.8374, 0.0143], ["N", 0.0079, 0.3368, 0.0138], ["Ga", 0.1681, 0.6672, 0.0569], ["Ga", 0.3336, 0.0006, 0.0568], ["Ga", 0.1678, 0.1675, 0.0559], ["Ga", 0.3344, 0.5007, 0.0566], ["Ga", 0.5005, 0.833, 0.0571], ["Ga", 0.4981, 0.3331, 0.0563], ["Ga", 0.6679, 0.6678, 0.0561], ["Ga", 0.8345, 0.0011, 0.0559], ["Ga", 0.6681, 0.1657, 0.0568], ["Ga", 0.8353, 0.5023, 0.0572], ["Ga", 0.0006, 0.834, 0.0565], ["Ga", 0.0011, 0.3334, 0.0561], ["N", 0.0, 0.5, 0.0704], ["N", 0.1667, 0.8333, 0.0704], ["N", 0.0, 0.0, 0.0704], ["N", 0.1667, 0.3333, 0.0704], ["N", 0.3333, 0.6667, 0.0704], ["N", 0.3333, 0.1667, 0.0704], ["N", 0.5, 0.5, 0.0704], ["N", 0.6667, 0.8333, 0.0704], ["N", 0.5, 0.0, 0.0704], ["N", 0.6667, 0.3333, 0.0704], ["N", 0.8333, 0.6667, 0.0704], ["N", 0.8333, 0.1667, 0.0704], ["Ga", 0.0, 0.5, 0.113], ["Ga", 0.1667, 0.8333, 0.113], ["Ga", 0.0, 0.0, 0.113], ["Ga", 0.1667, 0.3333, 0.113], ["Ga", 0.3333, 0.6667, 0.113], ["Ga", 0.3333, 0.1667, 0.113], ["Ga", 0.5, 0.5, 0.113], ["Ga", 0.6667, 0.8333, 0.113], ["Ga", 0.5, 0.0, 0.113], ["Ga", 0.6667, 0.3333, 0.113], ["Ga", 0.8333, 0.6667, 0.113], ["Ga", 0.8333, 0.1667, 0.113], ["N", 0.1667, 0.6667, 0.1269], ["N", 0.3333, 1.0, 0.1269], ["N", 0.1667, 0.1667, 0.1269], ["N", 0.3333, 0.5, 0.1269], ["N", 0.5, 0.8333, 0.1269], ["N", 0.5, 0.3333, 0.1269], ["N", 0.6667, 0.6667, 0.1269], ["N", 0.8333, 1.0, 0.1269], ["N", 0.6667, 0.1667, 0.1269], ["N", 0.8333, 0.5, 0.1269], ["N", 0.0, 0.8333, 0.1269], ["N", 1.0, 0.3333, 0.1269], ["Ga", 0.1667, 0.6667, 0.1695], ["Ga", 0.3333, 1.0, 0.1695], ["Ga", 0.1667, 0.1667, 0.1695], ["Ga", 0.3333, 0.5, 0.1695], ["Ga", 0.5, 0.8333, 0.1695], ["Ga", 0.5, 0.3333, 0.1695], ["Ga", 0.6667, 0.6667, 0.1695], ["Ga", 0.8333, 1.0, 0.1695], ["Ga", 0.6667, 0.1667, 0.1695], ["Ga", 0.8333, 0.5, 0.1695], ["Ga", 0.0, 0.8333, 0.1695], ["Ga", 1.0, 0.3333, 0.1695], ["N", 0.0, 0.5, 0.1834], ["N", 0.1667, 0.8333, 0.1834], ["N", 0.0, 0.0, 0.1834], ["N", 0.1667, 0.3333, 0.1834], ["N", 0.3333, 0.6667, 0.1834], ["N", 0.3333, 0.1667, 0.1834], ["N", 0.5, 0.5, 0.1834], ["N", 0.6667, 0.8333, 0.1834], ["N", 0.5, 0.0, 0.1834], ["N", 0.6667, 0.3333, 0.1834], ["N", 0.8333, 0.6667, 0.1834], ["N", 0.8333, 0.1667, 0.1834], ["Ga", 0.0, 0.5, 0.2259], ["Ga", 0.1667, 0.8333, 0.2259], ["Ga", 0.0, 0.0, 0.2259], ["Ga", 0.1667, 0.3333, 0.2259], ["Ga", 0.3333, 0.6667, 0.2259], ["Ga", 0.3333, 0.1667, 0.2259], ["Ga", 0.5, 0.5, 0.2259], ["Ga", 0.6667, 0.8333, 0.2259], ["Ga", 0.5, 0.0, 0.2259], ["Ga", 0.6667, 0.3333, 0.2259], ["Ga", 0.8333, 0.6667, 0.2259], ["Ga", 0.8333, 0.1667, 0.2259], ["N", 0.1667, 0.6667, 0.2399], ["N", 0.3333, 1.0, 0.2399], ["N", 0.1667, 0.1667, 0.2399], ["N", 0.3333, 0.5, 0.2399], ["N", 0.5, 0.8333, 0.2399], ["N", 0.5, 0.3333, 0.2399], ["N", 0.6667, 0.6667, 0.2399], ["N", 0.8333, 1.0, 0.2399], ["N", 0.6667, 0.1667, 0.2399], ["N", 0.8333, 0.5, 0.2399], ["N", 0.0, 0.8333, 0.2399], ["N", 1.0, 0.3333, 0.2399], ["H", 0.3333, 1.0, 0.262], ["H", 0.1667, 0.1667, 0.262], ["H", 0.3333, 0.5, 0.262], ["H", 0.5, 0.8333, 0.262], ["H", 0.6667, 0.6667, 0.262], ["H", 0.6667, 0.1667, 0.262], ["H", 0.8333, 0.5, 0.262], ["H", 0.0, 0.8333, 0.262], ["H", 1.0, 0.3333, 0.262], ["Mg", 0.3918, 0.9491, 0.7309], ["O", 0.5302, 0.5317, 0.9595], ["O", 0.728, 0.5739, 0.891], ["O", 0.2994, 0.4612, 0.9108], ["O", 0.2642, 0.9471, 0.6969], ["O", 0.1849, 0.3361, 0.6477], ["O", 0.2015, 0.9734, 0.9125], ["Al", 0.1472, 0.1849, 0.6671], ["O", 0.6963, 0.8414, 0.857], ["O", 0.0404, 0.4964, 0.7503], ["Mg", 0.3772, 0.8395, 0.8779], ["O", 0.2193, 0.6154, 0.8737], ["Al", 0.1401, 0.3392, 0.9277], ["Mg", 0.6768, 0.3282, 0.8178], ["O", 0.2423, 0.1839, 0.7002], ["O", 0.7652, 0.1462, 0.6538], ["Al", 0.2338, 0.4587, 0.7812], ["O", 0.3296, 0.3996, 0.8016], ["O", 0.3542, 0.604, 0.7592], ["O", 0.6569, 0.8184, 0.6483], ["O", 0.4205, 0.4614, 0.7195], ["Al", 0.6791, 0.5233, 0.6648], ["Al", 0.1331, 0.6168, 0.7229], ["Al", 0.7547, 0.5595, 0.784], ["O", 0.0016, 0.0276, 0.6507], ["Mg", 0.1822, 0.1992, 0.7853], ["Al", 0.0474, 0.5336, 0.8935], ["O", 0.4867, 0.8802, 0.7896], ["Al", 0.4872, 0.5182, 0.8187], ["Mg", 0.592, 0.4552, 0.735], ["Al", 0.7422, 0.4185, 0.8838], ["O", 0.6206, 0.8493, 0.7465], ["O", 0.9188, 0.467, 0.8667], ["O", 0.861, 0.6837, 0.9591], ["O", 0.7541, 0.9966, 0.8064], ["O", 0.1201, 0.1809, 0.913], ["O", 0.799, 0.9733, 0.6985], ["Mg", 0.0011, 0.3817, 0.8384], ["Al", 0.8757, 0.18, 0.796], ["Mg", 0.749, 0.2783, 0.7429], ["Mg", 0.4336, 0.1801, 0.8501], ["Al", 0.1598, 0.074, 0.9367], ["Mg", 0.991, 0.0236, 0.7186], ["Al", 0.5003, 0.8315, 0.9419], ["O", 0.5139, 0.7025, 0.6975], ["O", 0.0153, 0.0168, 0.9599], ["O", 0.556, 0.6937, 0.8044], ["O", 0.3397, 0.9741, 0.858], ["Al", 0.4014, 0.5533, 0.9415], ["Mg", 0.6537, 0.0168, 0.768], ["Al", 0.0323, 0.7783, 0.8235], ["Al", 0.8884, 0.6797, 0.7248], ["O", 0.3009, 0.9836, 0.7679], ["Al", 0.4549, 0.1567, 0.771], ["O", 0.3095, 0.749, 0.7182], ["O", 0.8316, 0.852, 0.9095], ["O", 0.1859, 0.4979, 0.7056], ["O", 0.7027, 0.3966, 0.7658], ["Mg", 0.8393, 0.8589, 0.6672], ["Al", 0.6038, 0.8533, 0.8256], ["Mg", 0.0541, 0.6065, 0.7842], ["Al", 0.3476, 0.1226, 0.6831], ["O", 0.9602, 0.0532, 0.862], ["O", 0.8468, 0.1801, 0.7583], ["O", 0.4689, 0.0058, 0.6472], ["O", 0.027, 0.6629, 0.9111], ["O", 0.169, 0.8218, 0.9613], ["Al", 0.2917, 0.4988, 0.8742], ["O", 0.2858, 0.1492, 0.6496], ["Al", 0.3235, 0.9503, 0.9413], ["O", 0.6685, 0.8593, 0.96], ["O", 0.756, 0.647, 0.7516], ["Mg", 0.3753, 0.9412, 0.813], ["Mg", 0.7008, 0.6956, 0.9391], ["O", 0.5477, 0.9714, 0.6973], ["Al", 0.6235, 0.8757, 0.7096], ["O", 0.03, 0.1912, 0.8069], ["O", 0.0381, 0.8301, 0.86], ["Mg", 0.6118, 0.6607, 0.8804], ["Al", 0.0108, 0.6686, 0.9486], ["Al", 0.1177, 0.9183, 0.7676], ["O", 0.2228, 0.3792, 0.9612], ["O", 0.2446, 0.146, 0.8622], ["O", 0.5622, 0.1124, 0.7503], ["O", 0.6977, 0.3861, 0.6501], ["O", 0.1807, 0.7707, 0.8125], ["O", 0.0019, 0.521, 0.9626], ["Al", 0.093, 0.8154, 0.6842], ["Al", 0.8577, 0.1512, 0.6859], ["O", 0.1774, 0.3255, 0.7534], ["Mg", 0.8462, 0.0038, 0.9414], ["O", 0.5251, 0.5238, 0.6511], ["O", 0.6242, 0.4897, 0.8109], ["O", 0.8343, 0.2905, 0.8142], ["O", 0.8189, 0.6807, 0.6499], ["Al", 0.5022, 0.7469, 0.7733], ["O", 0.4459, 0.5416, 0.8554], ["O", 0.5286, 0.7006, 0.9173], ["O", 0.1417, 0.3496, 0.8618], ["O", 0.0288, 0.2, 0.6955], ["O", 0.793, 0.0788, 0.906], ["O", 0.16, 0.8029, 0.6508], ["O", 0.0407, 0.75, 0.7508], ["O", 0.0423, 0.9188, 0.803], ["O", 0.9064, 0.6234, 0.8056], ["O", 0.7428, 0.3254, 0.9146], ["Al", 0.3628, 0.5876, 0.7199], ["O", 0.372, 0.6762, 0.9614], ["O", 0.4065, 0.2677, 0.7543], ["O", 0.0996, 0.0547, 0.7528], ["Mg", 0.9317, 0.9963, 0.8215], ["O", 0.1474, 0.5098, 0.8066], ["O", 0.0026, 0.4747, 0.65], ["O", 0.4465, 0.8175, 0.8421], ["O", 0.0145, 0.6405, 0.7003], ["Al", 0.1199, 0.1896, 0.8728], ["Mg", 0.8646, 0.4459, 0.6791], ["Al", 0.8117, 0.9606, 0.8833], ["O", 0.4815, 0.158, 0.8088], ["Al", 0.5071, 0.6701, 0.6605], ["Al", 0.2951, 0.2935, 0.7314], ["Mg", 0.352, 0.8408, 0.6728], ["O", 0.9571, 0.8397, 0.7006], ["O", 0.3482, 0.6646, 0.6502], ["Al", 0.1963, 0.9733, 0.8736], ["Mg", 0.0221, 0.3247, 0.731], ["O", 0.8381, 0.2838, 0.7044], ["O", 0.0165, 0.3777, 0.9137], ["Mg", 0.2604, 0.6703, 0.831], ["Mg", 0.9135, 0.7369, 0.8932], ["O", 0.4777, 0.9717, 0.9626], ["O", 0.5232, 0.2019, 0.6904], ["O", 0.8597, 0.1826, 0.9577], ["O", 0.394, 0.8704, 0.9175], ["Al", 0.5975, 0.1146, 0.6723], ["O", 0.6182, 0.3162, 0.8582], ["Al", 0.8341, 0.2436, 0.9229], ["O", 0.3115, 0.1103, 0.9579], ["O", 0.7395, 0.5304, 0.7012], ["Mg", 0.1695, 0.4868, 0.6641]]}, "structure_after_r2scan": {"lattice_angstrom": [[9.567, 5.524, 0.0], [-9.567, 5.524, 0.0], [0.0, 0.0, 45.979]], "sites_fractional": [["Ga", 0.9979, 0.498, 0.6104], ["Ga", 0.1648, 0.83, 0.6126], ["Ga", 0.0014, 0.0043, 0.6104], ["Ga", 0.1647, 0.3306, 0.6082], ["Ga", 0.3352, 0.6706, 0.6084], ["Ga", 0.3268, 0.1623, 0.6127], ["Ga", 0.4994, 0.4983, 0.6088], ["Ga", 0.6671, 0.8354, 0.6083], ["Ga", 0.497, 0.0074, 0.6113], ["Ga", 0.6694, 0.3353, 0.6098], ["Ga", 0.8325, 0.6683, 0.6088], ["Ga", 0.8265, 0.1651, 0.6119], ["N", 0.1661, 0.6659, 0.5963], ["N", 0.3272, 0.9984, 0.5969], ["N", 0.1668, 0.1661, 0.5955], ["N", 0.3341, 0.5009, 0.5959], ["N", 0.5007, 0.8406, 0.5965], ["N", 0.4972, 0.3298, 0.5977], ["N", 0.6641, 0.6657, 0.5948], ["N", 0.8335, 0.0027, 0.5965], ["N", 0.6646, 0.1689, 0.596], ["N", 0.8338, 0.5018, 0.5958], ["N", 0.0009, 0.8356, 0.5973], ["N", 0.9951, 0.3288, 0.5963], ["Ga", 0.1662, 0.6669, 0.554], ["Ga", 0.3321, 0.9997, 0.5546], ["Ga", 0.1671, 0.1662, 0.5536], ["Ga", 0.3335, 0.5001, 0.5534], ["Ga", 0.5002, 0.8352, 0.5538], ["Ga", 0.4991, 0.3319, 0.5543], ["Ga", 0.6665, 0.6665, 0.553], ["Ga", 0.8341, 0.0014, 0.554], ["Ga", 0.6665, 0.1667, 0.5539], ["Ga", 0.8336, 0.5001, 0.5536], ["Ga", 0.0011, 0.8342, 0.5544], ["Ga", 0.9985, 0.3322, 0.554], ["N", 0.0, 0.5, 0.5398], ["N", 0.1667, 0.8333, 0.5398], ["N", 0.0, 0.0, 0.5398], ["N", 0.1667, 0.3333, 0.5398], ["N", 0.3333, 0.6667, 0.5398], ["N", 0.3333, 0.1667, 0.5398], ["N", 0.5, 0.5, 0.5398], ["N", 0.6667, 0.8333, 0.5398], ["N", 0.5, 0.0, 0.5398], ["N", 0.6667, 0.3333, 0.5398], ["N", 0.8333, 0.6667, 0.5398], ["N", 0.8333, 0.1667, 0.5398], ["Ga", 0.0, 0.5, 0.4973], ["Ga", 0.1667, 0.8333, 0.4973], ["Ga", 0.0, 0.0, 0.4973], ["Ga", 0.1667, 0.3333, 0.4973], ["Ga", 0.3333, 0.6667, 0.4973], ["Ga", 0.3333, 0.1667, 0.4973], ["Ga", 0.5, 0.5, 0.4973], ["Ga", 0.6667, 0.8333, 0.4973], ["Ga", 0.5, 0.0, 0.4973], ["Ga", 0.6667, 0.3333, 0.4973], ["Ga", 0.8333, 0.6667, 0.4973], ["Ga", 0.8333, 0.1667, 0.4973], ["N", 0.1667, 0.6667, 0.4833], ["N", 0.3333, 1.0, 0.4833], ["N", 0.1667, 0.1667, 0.4833], ["N", 0.3333, 0.5, 0.4833], ["N", 0.5, 0.8333, 0.4833], ["N", 0.5, 0.3333, 0.4833], ["N", 0.6667, 0.6667, 0.4833], ["N", 0.8333, 1.0, 0.4833], ["N", 0.6667, 0.1667, 0.4833], ["N", 0.8333, 0.5, 0.4833], ["N", 0.0, 0.8333, 0.4833], ["N", 1.0, 0.3333, 0.4833], ["Ga", 0.1667, 0.6667, 0.4408], ["Ga", 0.3333, 1.0, 0.4408], ["Ga", 0.1667, 0.1667, 0.4408], ["Ga", 0.3333, 0.5, 0.4408], ["Ga", 0.5, 0.8333, 0.4408], ["Ga", 0.5, 0.3333, 0.4408], ["Ga", 0.6667, 0.6667, 0.4408], ["Ga", 0.8333, 1.0, 0.4408], ["Ga", 0.6667, 0.1667, 0.4408], ["Ga", 0.8333, 0.5, 0.4408], ["Ga", 0.0, 0.8333, 0.4408], ["Ga", 1.0, 0.3333, 0.4408], ["N", 0.0, 0.5, 0.4268], ["N", 0.1667, 0.8333, 0.4268], ["N", 0.0, 0.0, 0.4268], ["N", 0.1667, 0.3333, 0.4268], ["N", 0.3333, 0.6667, 0.4268], ["N", 0.3333, 0.1667, 0.4268], ["N", 0.5, 0.5, 0.4268], ["N", 0.6667, 0.8333, 0.4268], ["N", 0.5, 0.0, 0.4268], ["N", 0.6667, 0.3333, 0.4268], ["N", 0.8333, 0.6667, 0.4268], ["N", 0.8333, 0.1667, 0.4268], ["Ga", 0.0, 0.5, 0.3843], ["Ga", 0.1667, 0.8333, 0.3843], ["Ga", 0.0, 0.0, 0.3843], ["Ga", 0.1667, 0.3333, 0.3843], ["Ga", 0.3333, 0.6667, 0.3843], ["Ga", 0.3333, 0.1667, 0.3843], ["Ga", 0.5, 0.5, 0.3843], ["Ga", 0.6667, 0.8333, 0.3843], ["Ga", 0.5, 0.0, 0.3843], ["Ga", 0.6667, 0.3333, 0.3843], ["Ga", 0.8333, 0.6667, 0.3843], ["Ga", 0.8333, 0.1667, 0.3843], ["N", 0.1667, 0.6667, 0.3704], ["N", 0.3333, 1.0, 0.3704], ["N", 0.1667, 0.1667, 0.3704], ["N", 0.3333, 0.5, 0.3704], ["N", 0.5, 0.8333, 0.3704], ["N", 0.5, 0.3333, 0.3704], ["N", 0.6667, 0.6667, 0.3704], ["N", 0.8333, 1.0, 0.3704], ["N", 0.6667, 0.1667, 0.3704], ["N", 0.8333, 0.5, 0.3704], ["N", 0.0, 0.8333, 0.3704], ["N", 1.0, 0.3333, 0.3704], ["H", 0.3333, 1.0, 0.3482], ["H", 0.1667, 0.1667, 0.3482], ["H", 0.3333, 0.5, 0.3482], ["H", 0.5, 0.8333, 0.3482], ["H", 0.6667, 0.6667, 0.3482], ["H", 0.6667, 0.1667, 0.3482], ["H", 0.8333, 0.5, 0.3482], ["H", 0.0, 0.8333, 0.3482], ["H", 1.0, 0.3333, 0.3482], ["Ga", 0.0027, 0.4987, 0.001], ["Ga", 0.1681, 0.8303, 0.0015], ["Ga", 0.0023, 0.9999, 0.0001], ["Ga", 0.1724, 0.3373, 0.9997], ["Ga", 0.3349, 0.6657, 0.0009], ["Ga", 0.3287, 0.1569, 0.9971], ["Ga", 0.5022, 0.5021, 0.9987], ["Ga", 0.6647, 0.836, 0.0], ["Ga", 0.4972, 0.9955, 0.0005], ["Ga", 0.6684, 0.334, 0.0056], ["Ga", 0.835, 0.6688, 0.9993], ["Ga", 0.8392, 0.1705, 0.9975], ["N", 0.1697, 0.6655, 0.0151], ["N", 0.3333, 0.9992, 0.0146], ["N", 0.1705, 0.1682, 0.013], ["N", 0.3377, 0.5006, 0.0147], ["N", 0.5003, 0.8329, 0.0153], ["N", 0.4968, 0.3289, 0.0117], ["N", 0.669, 0.6689, 0.0132], ["N", 0.8351, 0.0022, 0.0132], ["N", 0.6687, 0.1657, 0.0126], ["N", 0.8327, 0.5011, 0.0148], ["N", 0.0016, 0.8332, 0.0143], ["N", 0.0031, 0.3321, 0.0138], ["Ga", 0.1677, 0.6668, 0.0568], ["Ga", 0.3331, 0.0001, 0.0565], ["Ga", 0.1674, 0.1671, 0.0557], ["Ga", 0.3337, 0.5002, 0.0564], ["Ga", 0.4999, 0.8327, 0.0568], ["Ga", 0.4974, 0.3325, 0.056], ["Ga", 0.6671, 0.6673, 0.0558], ["Ga", 0.8336, 0.0003, 0.0557], ["Ga", 0.6673, 0.1649, 0.0564], ["Ga", 0.8346, 0.5019, 0.0571], ["Ga", 0.0001, 0.8335, 0.0564], ["Ga", 0.0006, 0.3327, 0.0561], ["N", 0.0, 0.5, 0.0704], ["N", 0.1667, 0.8333, 0.0704], ["N", 0.0, 0.0, 0.0704], ["N", 0.1667, 0.3333, 0.0704], ["N", 0.3333, 0.6667, 0.0704], ["N", 0.3333, 0.1667, 0.0704], ["N", 0.5, 0.5, 0.0704], ["N", 0.6667, 0.8333, 0.0704], ["N", 0.5, 0.0, 0.0704], ["N", 0.6667, 0.3333, 0.0704], ["N", 0.8333, 0.6667, 0.0704], ["N", 0.8333, 0.1667, 0.0704], ["Ga", 0.0, 0.5, 0.113], ["Ga", 0.1667, 0.8333, 0.113], ["Ga", 0.0, 0.0, 0.113], ["Ga", 0.1667, 0.3333, 0.113], ["Ga", 0.3333, 0.6667, 0.113], ["Ga", 0.3333, 0.1667, 0.113], ["Ga", 0.5, 0.5, 0.113], ["Ga", 0.6667, 0.8333, 0.113], ["Ga", 0.5, 0.0, 0.113], ["Ga", 0.6667, 0.3333, 0.113], ["Ga", 0.8333, 0.6667, 0.113], ["Ga", 0.8333, 0.1667, 0.113], ["N", 0.1667, 0.6667, 0.1269], ["N", 0.3333, 1.0, 0.1269], ["N", 0.1667, 0.1667, 0.1269], ["N", 0.3333, 0.5, 0.1269], ["N", 0.5, 0.8333, 0.1269], ["N", 0.5, 0.3333, 0.1269], ["N", 0.6667, 0.6667, 0.1269], ["N", 0.8333, 1.0, 0.1269], ["N", 0.6667, 0.1667, 0.1269], ["N", 0.8333, 0.5, 0.1269], ["N", 0.0, 0.8333, 0.1269], ["N", 1.0, 0.3333, 0.1269], ["Ga", 0.1667, 0.6667, 0.1695], ["Ga", 0.3333, 1.0, 0.1695], ["Ga", 0.1667, 0.1667, 0.1695], ["Ga", 0.3333, 0.5, 0.1695], ["Ga", 0.5, 0.8333, 0.1695], ["Ga", 0.5, 0.3333, 0.1695], ["Ga", 0.6667, 0.6667, 0.1695], ["Ga", 0.8333, 1.0, 0.1695], ["Ga", 0.6667, 0.1667, 0.1695], ["Ga", 0.8333, 0.5, 0.1695], ["Ga", 0.0, 0.8333, 0.1695], ["Ga", 1.0, 0.3333, 0.1695], ["N", 0.0, 0.5, 0.1834], ["N", 0.1667, 0.8333, 0.1834], ["N", 0.0, 0.0, 0.1834], ["N", 0.1667, 0.3333, 0.1834], ["N", 0.3333, 0.6667, 0.1834], ["N", 0.3333, 0.1667, 0.1834], ["N", 0.5, 0.5, 0.1834], ["N", 0.6667, 0.8333, 0.1834], ["N", 0.5, 0.0, 0.1834], ["N", 0.6667, 0.3333, 0.1834], ["N", 0.8333, 0.6667, 0.1834], ["N", 0.8333, 0.1667, 0.1834], ["Ga", 0.0, 0.5, 0.2259], ["Ga", 0.1667, 0.8333, 0.2259], ["Ga", 0.0, 0.0, 0.2259], ["Ga", 0.1667, 0.3333, 0.2259], ["Ga", 0.3333, 0.6667, 0.2259], ["Ga", 0.3333, 0.1667, 0.2259], ["Ga", 0.5, 0.5, 0.2259], ["Ga", 0.6667, 0.8333, 0.2259], ["Ga", 0.5, 0.0, 0.2259], ["Ga", 0.6667, 0.3333, 0.2259], ["Ga", 0.8333, 0.6667, 0.2259], ["Ga", 0.8333, 0.1667, 0.2259], ["N", 0.1667, 0.6667, 0.2399], ["N", 0.3333, 1.0, 0.2399], ["N", 0.1667, 0.1667, 0.2399], ["N", 0.3333, 0.5, 0.2399], ["N", 0.5, 0.8333, 0.2399], ["N", 0.5, 0.3333, 0.2399], ["N", 0.6667, 0.6667, 0.2399], ["N", 0.8333, 1.0, 0.2399], ["N", 0.6667, 0.1667, 0.2399], ["N", 0.8333, 0.5, 0.2399], ["N", 0.0, 0.8333, 0.2399], ["N", 1.0, 0.3333, 0.2399], ["H", 0.3333, 1.0, 0.262], ["H", 0.1667, 0.1667, 0.262], ["H", 0.3333, 0.5, 0.262], ["H", 0.5, 0.8333, 0.262], ["H", 0.6667, 0.6667, 0.262], ["H", 0.6667, 0.1667, 0.262], ["H", 0.8333, 0.5, 0.262], ["H", 0.0, 0.8333, 0.262], ["H", 1.0, 0.3333, 0.262], ["Mg", 0.3242, 0.9019, 0.7451], ["O", 0.5139, 0.5191, 0.9591], ["O", 0.7026, 0.5598, 0.8949], ["O", 0.2789, 0.449, 0.9098], ["O", 0.2638, 0.9535, 0.6999], ["O", 0.1722, 0.3308, 0.648], ["O", 0.1833, 0.9598, 0.9125], ["Al", 0.1285, 0.1803, 0.6682], ["O", 0.6647, 0.8181, 0.8591], ["O", 0.0576, 0.4918, 0.7507], ["Mg", 0.3478, 0.8187, 0.8771], ["O", 0.193, 0.597, 0.8726], ["Al", 0.1205, 0.3263, 0.9273], ["Mg", 0.6519, 0.3208, 0.8212], ["O", 0.2134, 0.1685, 0.7021], ["O", 0.7718, 0.1466, 0.6508], ["Al", 0.1894, 0.4501, 0.7763], ["O", 0.2864, 0.3967, 0.7997], ["O", 0.3389, 0.5836, 0.7557], ["O", 0.6628, 0.812, 0.648], ["O", 0.4145, 0.4383, 0.7184], ["Al", 0.6751, 0.508, 0.6636], ["Al", 0.1448, 0.6061, 0.7215], ["Al", 0.7192, 0.534, 0.7812], ["O", 0.9976, 0.0193, 0.6508], ["Mg", 0.1518, 0.1928, 0.7839], ["Al", 0.0227, 0.517, 0.8929], ["O", 0.4044, 0.8434, 0.7817], ["Al", 0.4483, 0.5018, 0.8158], ["Mg", 0.5937, 0.4521, 0.7293], ["Al", 0.7154, 0.403, 0.8864], ["O", 0.598, 0.8441, 0.7486], ["O", 0.8875, 0.4504, 0.8676], ["O", 0.8499, 0.6733, 0.9591], ["O", 0.7019, 0.9788, 0.8069], ["O", 0.0985, 0.1665, 0.9127], ["O", 0.7938, 0.9434, 0.6995], ["Mg", 0.9714, 0.3627, 0.8371], ["Al", 0.8309, 0.1627, 0.795], ["Mg", 0.6711, 0.2344, 0.7358], ["Mg", 0.4061, 0.1623, 0.8518], ["Al", 0.1457, 0.0638, 0.9363], ["Mg", 0.9859, 0.0137, 0.7177], ["Al", 0.4862, 0.8189, 0.9411], ["O", 0.513, 0.6984, 0.698], ["O", 0.0042, 0.0082, 0.9602], ["O", 0.5206, 0.6837, 0.8041], ["O", 0.3104, 0.9557, 0.8586], ["Al", 0.3825, 0.5387, 0.9411], ["Mg", 0.5993, 0.0005, 0.7697], ["Al", 0.9819, 0.7398, 0.8256], ["Al", 0.8861, 0.6745, 0.7249], ["O", 0.2492, 0.972, 0.7775], ["Al", 0.4092, 0.1409, 0.7752], ["O", 0.307, 0.7586, 0.7174], ["O", 0.8188, 0.8439, 0.9106], ["O", 0.1986, 0.4989, 0.7028], ["O", 0.6685, 0.3788, 0.76], ["Mg", 0.8411, 0.8438, 0.6676], ["Al", 0.5765, 0.8315, 0.8283], ["Mg", 0.0227, 0.5906, 0.7835], ["Al", 0.3419, 0.1273, 0.6862], ["O", 0.9273, 0.0351, 0.8611], ["O", 0.7936, 0.1665, 0.7575], ["O", 0.4826, 0.0414, 0.6502], ["O", 0.009, 0.6479, 0.9114], ["O", 0.1577, 0.8105, 0.9612], ["Al", 0.2621, 0.478, 0.873], ["O", 0.2868, 0.1585, 0.652], ["Al", 0.3089, 0.9379, 0.9404], ["O", 0.6548, 0.849, 0.9599], ["O", 0.7435, 0.6367, 0.7494], ["Mg", 0.3321, 0.92, 0.8141], ["Mg", 0.6834, 0.6777, 0.938], ["O", 0.6004, 0.0044, 0.6955], ["Al", 0.6221, 0.8714, 0.712], ["O", 0.9855, 0.1698, 0.8045], ["O", 0.0058, 0.8054, 0.8617], ["Mg", 0.579, 0.6321, 0.8804], ["Al", 0.9993, 0.6571, 0.9487], ["Al", 0.0664, 0.896, 0.7724], ["O", 0.2097, 0.3697, 0.9604], ["O", 0.2112, 0.1231, 0.8618], ["O", 0.4984, 0.0845, 0.7519], ["O", 0.6855, 0.3572, 0.6511], ["O", 0.1365, 0.7451, 0.815], ["O", 0.9914, 0.5104, 0.963], ["Al", 0.1026, 0.8115, 0.686], ["Al", 0.8154, 0.1119, 0.6856], ["O", 0.1436, 0.3082, 0.7503], ["Mg", 0.8337, 0.9919, 0.9414], ["O", 0.5256, 0.5183, 0.6512], ["O", 0.5835, 0.4696, 0.8073], ["O", 0.7994, 0.2744, 0.8151], ["O", 0.8157, 0.6625, 0.6488], ["Al", 0.4671, 0.7327, 0.7723], ["O", 0.4164, 0.5241, 0.8539], ["O", 0.5114, 0.686, 0.9173], ["O", 0.1116, 0.3289, 0.8611], ["O", 0.9957, 0.1867, 0.6954], ["O", 0.7692, 0.0622, 0.9066], ["O", 0.1715, 0.8114, 0.6521], ["O", 0.0235, 0.7381, 0.7532], ["O", 0.974, 0.8717, 0.8057], ["O", 0.8624, 0.5843, 0.8055], ["O", 0.7196, 0.3086, 0.9165], ["Al", 0.3673, 0.5683, 0.7182], ["O", 0.3588, 0.6653, 0.9612], ["O", 0.3418, 0.2377, 0.7608], ["O", 0.0455, 0.0249, 0.7562], ["Mg", 0.8923, 0.9798, 0.8202], ["O", 0.1097, 0.492, 0.8056], ["O", 0.0061, 0.486, 0.6493], ["O", 0.4161, 0.8079, 0.8393], ["O", 0.0198, 0.6333, 0.702], ["Al", 0.0883, 0.1686, 0.8722], ["Mg", 0.8759, 0.4547, 0.6796], ["Al", 0.7861, 0.942, 0.8842], ["O", 0.4618, 0.1455, 0.8113], ["Al", 0.5112, 0.6687, 0.6606], ["Al", 0.2731, 0.2839, 0.7324], ["Mg", 0.3821, 0.8802, 0.679], ["O", 0.9603, 0.8288, 0.7002], ["O", 0.356, 0.6633, 0.6491], ["Al", 0.1649, 0.9512, 0.8735], ["Mg", 0.9734, 0.2929, 0.7319], ["O", 0.796, 0.2663, 0.7], ["O", 0.9953, 0.3633, 0.9133], ["Mg", 0.2302, 0.6503, 0.8291], ["Mg", 0.8907, 0.7208, 0.8955], ["O", 0.4637, 0.9597, 0.9619], ["O", 0.5196, 0.2197, 0.696], ["O", 0.8505, 0.1729, 0.9577], ["O", 0.3787, 0.8564, 0.9167], ["Al", 0.6245, 0.1719, 0.6725], ["O", 0.5869, 0.3085, 0.861], ["Al", 0.8143, 0.2282, 0.9232], ["O", 0.2982, 0.1004, 0.9575], ["O", 0.7448, 0.5275, 0.699], ["Mg", 0.1735, 0.4942, 0.6621]]}, "definitions": "The barrier for holes is the channel's valence edge less the insulator's, and that for electrons is the insulator's conduction edge less the channel's. By our own rule, the glass's valence edge passes over one filled level for every 20 anions, which in oxides usually puts it 0.2 to 0.7 eV under the highest, and with nitrogen can put it further. Its conduction edge passes over up to as many empty levels that are spread over fewer than ten atoms.", "run_times": ["r²SCAN and HSE06 on the channel's crystal (4 atoms): 11 s on 16 vCPUs (Intel Xeon).", "melt, quench and vibrations of the glass with PET-MAD, 6 runs (131 atoms): 1,795 to 3,274 s each on 4 vCPUs (AMD EPYC, Intel Xeon).", "r²SCAN relaxation of the glass in the DFT code, 6 runs (131 atoms): 74 to 202 s each on 16 vCPUs (AMD EPYC, Intel Xeon).", "levels of the glass in the DFT code, once with HSE06 and twice with dielectric-dependent PBE0, 6 runs (131 atoms): 227 to 406 s each on 16 vCPUs (AMD EPYC).", "melt and quench of the insulator on the channel with PET-MAD, 10 runs (308 atoms): 915 to 2,084 s each on 16 vCPUs (AMD EPYC, Intel Xeon).", "r²SCAN relaxation of the stack in the DFT code, 10 runs (398 atoms): 268 to 1,074 s each on 16 vCPUs (AMD EPYC, Intel Xeon)."]}